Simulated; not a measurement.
{"formula": "BaPb2F6", "space_group": "C2/m", "property": "refractive index and optical absorption", "method": {"name": "r²SCAN by independent particles, moved to HSE06's gap, without excitons, local fields, phonons or spin–orbit coupling", "program": "dft", "known_error": "In our tests on 54 crystals with direct gaps over 1.2 eV, it missed the refractive index measured below the gap by 3% on average, while Abbe numbers were about a quarter too high, and absorption near the edge was often only half the measured."}, "notes": ["If p, d or f levels of Pb form a band edge, spin–orbit coupling mixes them, which can brighten a weak or forbidden transition, though not one that parity forbids, and can shrink the spread between polarisations.", "The onsets share the error of HSE06's gap. In our tests on ten halides of Tl or Pb, HSE06 without spin–orbit coupling missed the measured gap by 0.3 eV on average, either way.", "In our tests on five halides of Tl or Pb, HSE06's gap with the coupling was 0.4 to 1.0 eV narrower than the measured one.", "Coordinates of k are in the reciprocal axes of the conventional cell.", "The remaining notes are on the crystal's structure and ground state.", "Without spin–orbit coupling, the gap in r²SCAN of a halide of Tl or Pb is typically about 10% too narrow.", "With spin–orbit coupling a gap in r²SCAN is usually too narrow, so it needn't be nearer the real one than the gap without."], "caution": "Some of these results are doubtful; see the notes after them.", "structure": {"cell": {"a": 12.828, "b": 4.463, "c": 8.21, "beta": 121.99}, "sites": [["Ba", "2a", 0, 0, 0], ["Pb", "4i", 0.1788, 0, 0.6232], ["F", "4i", 0.0226, 0, 0.7023], ["F", "4i", 0.2381, 0, 0.3665], ["F", "4i", 0.3659, 0, 0.9166]], "relaxed_in": "r²SCAN", "starting_structure": "a calculated one from the Alexandria database"}, "values": {"refractive_index_at_long_wavelengths": 1.61, "electronic_permittivity": 2.59, "refractive_index_at_589_nm": 1.63, "refractive_index_at_589_nm_by_polarisation": {"at 8° from c": 1.62, "along b": 1.63, "nearly perpendicular to the bc plane": 1.64}, "birefringence_at_long_wavelengths": 0.023, "birefringence_at_589_nm": 0.024, "abbe_number": 36, "onset_of_direct_absorption_at_1_per_μm_eV": 5.32, "onset_above_band_gap_eV": 0.18, "onset_of_direct_absorption_at_10_per_μm_eV": 5.58, "direct_absorption_at_589_nm_per_μm": 0, "efficiency_of_an_ideal_solar_cell_0.5_μm_thick_by_direct_absorption_percent": 0.0}, "ground_state": {"method": "r²SCAN", "program": "dft", "energy_above_hull_meV_per_atom": 101, "magnetic_order": "none"}, "notes_on_the_results": {"notes": ["Every transition is moved up by 0.83 eV, which makes the least direct gap 5.17 eV, as in HSE06. The band gap in HSE06 is 5.14 eV, and without phonons nothing is absorbed between the two.", "The transition across r²SCAN's least direct gap, at the zone-boundary point k = (0.5, 0.5, −0.5), is forbidden or nearly so: its Kane energy 2|p|²/m is under 0.01 eV. The first transition at that point whose mean Kane energy is 1 eV or more lies 0.36 eV higher.", "Some polarisation reaches 1 per μm at 5.26 eV, and at 5.97 eV all of them do, a spread of 0.71 eV. The first polarisation lies at 26° from c and the last at 50° from a, 82° apart. In between, the strongest absorption falls back to 1.4 per μm, at 5.48 eV.", "Up to 12 eV, the mean ε₂, smoothed by 0.1 eV, has peaks of 1.8 at 5.8 eV, 2.0 at 6.6 eV, 3.1 at 7.6 eV and 2.8 at 9.0 eV.", "Spin–orbit coupling, which is left out, narrows the least direct gap by 0.32 eV, and may move the onsets by as much."]}, "run_times": {"this_property": ["HSE06 single point with band energies (9 atoms, 36 k-points, bands at 5 k-points): 16 s on 16 vCPUs (Intel Xeon).", "r²SCAN single point with independent-particle optics (9 atoms, 108 k-points, 83 bands, k·p interpolation between the k-points): 44 s on 4 vCPUs (Intel Xeon).", "r²SCAN single point with independent-particle optics (9 atoms, 108 k-points, 1 k-point for the optics, 25 empty bands): 14 s on 4 vCPUs (Intel Xeon).", "Together these used 8.1 vCPU-minutes."]}}